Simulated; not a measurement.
{"formula": "Sr3Pt4Sb4", "space_group": "Immm", "property": "optical response and colour of a metal", "method": {"name": "r²SCAN+rVV10", "program": "dft", "known_error": "In our tests on 21 metals, its reflectance near 633 nm missed the measured one by 4 percentage points in the median, but by 19 to 28 in copper, TiN and AuAl₂, and in an earlier test by 38 in VN."}, "notes": ["The spectrum is that of independent particles, without local fields or spin–orbit coupling. The free electrons' damping isn't calculated, but taken as 0.1 eV. The transitions between bands are smeared by 0.1 eV, and their lifetimes, which would smooth peaks and dips, are left out.", "A reflectance is a flat surface's at normal incidence, and the colour is that of its mirror reflection in daylight. They and ε are means over polarisations. The film is free-standing and has that mean ε, and the sunlight is AM1.5G. The sphere is far smaller than the wavelength, and a value for a range is a mean over photon energy. The dip is the lowest clear local minimum from 390 to 750 nm, and its place is only rough.", "The lowest plasmon is taken as the first energy at which ε₁ rises through zero with an ε₂ under 2, or under 5 if that zero is sharp. The strongest peak of energy loss can lie far higher. Over 8 eV ε₁ often grazes zero, so the plasmon can be many eV wide, and another zero could have counted. Its energy hasn't been tested against measurement."], "values": {"unscreened_plasma_energy_of_free_electrons_eV": 3.6, "least_unscreened_plasma_energy_over_polarisations_eV": 2.96, "polarisation_of_plasmon_and_onset": "along b", "lowest_plasmon_eV": 13.5, "interband_onset_eV": null, "reflectance_percent": {"450 nm": 34, "550 nm": 40, "633 nm": 41, "650 nm": 42}, "permittivity_at_633_nm": {"ε1": 0.9, "ε2": 9.4}, "dip_in_reflectance": {"wavelength_nm": 420, "reflectance_percent": 33}, "interband_ε2": {"0.5 eV": 35, "0.75 eV": 25, "1 eV": 14, "1.25 eV": 14, "1.5 eV": 15, "2 eV": 9.1, "3 eV": 8.3, "5 eV": 7.3}, "colour_CIELAB": {"L*": 69, "a*": -1, "b*": 6, "C*": 6}, "sunlight_absorbed_by_an_opaque_piece_percent": 52, "daylight_through_a_10_nm_film_percent": 44, "width_of_hyperbolic_range_eV": 0.0, "absorption_of_a_small_sphere_in_water_um2_per_um3": {"400 to 700 nm": 19, "700 to 1350 nm": 10}, "mean_interband_ε2_from_800_to_2500_nm": 19}, "structure": {"cell": {"a": 4.554, "b": 4.617, "c": 26.234}, "sites": [["Sr", "2a", 0, 0, 0], ["Sr", "4j", 0.5, 0, 0.3491], ["Pt", "4i", 0, 0, 0.2498], ["Pt", "4j", 0.5, 0, 0.0986], ["Sb", "4i", 0, 0, 0.4447], ["Sb", "4j", 0.5, 0, 0.1974]], "relaxed_in": "r²SCAN+rVV10", "starting_structure": "a calculated one from the Alexandria database"}, "ground_state": {"method": "r²SCAN+rVV10", "program": "dft", "energy_above_hull_meV_per_atom": 34, "magnetic_order": "none"}, "notes_on_the_results": {"notes": ["The free electrons' plasma energy is 3.60 eV (3.6 along a, 4.2 along b and 3.0 along c). The plasmon is given for light polarised along b, where the crystal conducts best. That polarisation's ε₁ first rises through zero at 1.17 eV, but with an ε₂ of 7.8 that is too damped to count as a plasmon. The lowest zero that is sharp, or has little loss, is the plasmon at 13.50 eV.", "Up to 8 eV, the mean ε₂ of the transitions between bands has a local peak of 10 at 3.3 eV. For light polarised along b, the ε₂ of the transitions between bands is already over 1 at 0.3 eV, the lowest energy that is looked at, so no onset is given. A clear window, in which it stays under 1 just above the plasmon, is looked for only where the plasmon lies under 5 eV.", "At 633 nm, by axis, ε is 5.8 + 5.3i along a, 0.89 + 12i along b and −4.0 + 11i along c. Depending on the polarisation, it reflects 26% along a, 44% along b and 53% along c, a contrast of 27 points.", "Between 0.5 and 5 eV, a small sphere of it in water absorbs with its most prominent peak at 1.17 eV, where its cross-section for each volume is 14 μm² per μm³ and ε is −3.0 + 4.8i for the polarisation that absorbs most. By 5 eV that cross-section has risen further, to 54. The sphere's plasmon needs ε₁ near −3.5 and a small ε₂.", "From 3.73 eV to 7.82 eV, ε₁ is negative for one polarisation and positive for another, and that is the widest of several such stretches. But to count as hyperbolic it has to be larger in size than ε₂ in both, and no such range is 0.05 eV wide. Within that stretch it comes nearest at 6.48 eV, where ε is 1.5 + 5.6i along a, −0.69 + 4.9i along b and −0.45 + 5.0i along c."]}, "run_times": {"this_property": ["r²SCAN+rVV10 single point with independent-particle optics (11 atoms, 240 k-points, 195 bands, k·p interpolation between the k-points): 72 s on 16 vCPUs (AMD EPYC)."]}}